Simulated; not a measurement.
{"formula": "Pd8Cu2Au3", "space_group": "P2/m", "property": "Bader charges", "method": {"name": "r²SCAN, with Bader's analysis of the density", "program": "our DFT code", "known_error": "In our tests on over 100 crystals, our DFT code's and VASP's mean charges of an element differed by 0.01 e in the median, and by about 0.3 e at most, in perchlorates, where our DFT code's match a calculation with all the electrons."}, "notes": ["Sites are numbered by element in the order of the structure's list, and are given only where an element's atoms differ by 0.05 e or more.", "A Bader charge is not an oxidation state: in a salt it's usually smaller, and in an alloy it also counts how the atoms share the space.", "Our own script averages the atoms' charges, and gives any maximum of the density on a bond between two like atoms of a non-metal or metalloid to those atoms.", "Electrons between the atoms, as in an electride, count as an atom's unless the density has a maximum there.", "The values leave out spin–orbit coupling."], "structure": {"cell": {"a": 6.244, "b": 4.01, "c": 8.225, "beta": 102.93}, "sites": [["Pd", "2m", 0.106, 0, 0.6723], ["Pd", "2m", 0.4481, 0, 0.1571], ["Pd", "2n", 0.1644, 0.5, 0.2461], ["Pd", "2n", 0.3864, 0.5, 0.6189], ["Cu", "2m", 0.3114, 0, 0.4267], ["Au", "1a", 0, 0, 0], ["Au", "2n", 0.2734, 0.5, 0.9216]], "relaxed_in": "r²SCAN", "starting_structure": "a calculated one from the Alexandria database"}, "values": {"mean_charges_e": {"Pd": -0.02, "Cu": 0.23, "Au": -0.09}, "charges_of_unlike_sites_e": {"Pd1": -0.03, "Pd2": 0.01, "Pd3": -0.02, "Pd4": -0.07}, "mean_basin_volumes_Å3": {"Pd": 15.9, "Cu": 10.9, "Au": 17.2}}, "ground_state": {"method": "r²SCAN", "program": "our DFT code", "energy_above_hull_meV_per_atom": 92, "magnetic_order": "none"}, "run_times": {"this_property": ["Our DFT code, r²SCAN single point with Bader charges (13 atoms, 432 k-points): 56 s on 16 vCPUs (Intel Xeon)."]}}